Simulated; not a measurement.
{"stack_from_the_bottom_up": "Al3Sc(111) | about 12 N atoms per nm² | Al3Sc(111)", "subject": "The electrical resistance and the adhesion of a join that holds foreign atoms, such as an etch, a precursor or the air leaves, as at the floor of a via in a chip's wiring.", "series": ["Conductors on both sides of about 12 N atoms per nm² (what changes is the conductor)", "N between two crystals of Al3Sc(111) (what changes is its amount)", "About 12 foreign atoms per nm² between two crystals of Al3Sc(111) (what changes is their element)"], "method": {"structure": "Plane-wave PAW r²SCAN in our DFT code, at 0 K, with a smooth cutoff centred on 510 eV and no spin–orbit coupling. The slab has 130 atoms and 87 Å², with vacuum beyond it and a dipole correction. Its crystals share one plane lattice, at which each bulk was relaxed along the normal. Each lead's outer planes keep that bulk's spacing, and the upper ones move as one block. The rest was relaxed with 12 k-points in the plane and 0.2 eV of Gaussian smearing, without spin.", "search": "The learned potentials PET-MAD-XS and PET-MAD proposed forms, in 1,080 relaxations and short anneals. Those varied each crystal's translation and twin, the foreign atoms' places, those of a compound's unlike atoms, and the number of each lead's atoms at its face (by whole formula units), which come from or go to its bulk. 3 of 4 independent searches ended within 0.01 J/m² of PET-MAD's lowest. r²SCAN relaxed 13 forms, and the lowest that kept both leads' crystals whole is given, whose start PET-MAD had put 0.20 J/m² over its own. The faces, their orientation and the repeat were chosen, and the foreign atoms were kept at the join and from forming a gas's molecules, so their loss wasn't tried.", "resistance": "Landauer transmission at zero bias between two semi-infinite perfect crystals, from plane-wave PAW DFT in our DFT code, in r²SCAN, PBEsol and LAK (the meta-GGA of Lebeda, Aschebrock and Kümmel), all on one structure. The junction's potential comes from a slab of 226 atoms, with about 15 Å or more of each crystal, k-points that span 38 Å or more, a Gaussian smearing of 0.1 eV and no search for lower electronic states. Each crystal's potential comes from a bulk run of its own. The plane waves fade out smoothly around 510 eV in r²SCAN, 480 eV in PBEsol and 570 eV in LAK. The conductance per area, G, is averaged over the electrons' energies at 300 K, with the atoms at rest, and is summed over 74 inequivalent k-points in r²SCAN, on a fixed mesh of 12×12. With G₁ and G₂ the perfect crystals' ballistic conductances, the specific resistance is 1/G − (1/G₁ + 1/G₂)/2, a formula that takes the arriving electrons' directions to be randomised. 1 fΩ m² is 10⁻¹⁵ Ω m².", "adhesion": "The work of separation is the least that was found for a cut at the join, with the foreign atoms free to take any place on either face, so a fast crack may need more. The leads' atoms only relax after each such move, though that can rebuild a face. None comes from or goes to the bulk on parting, so the faces keep any vacancies of the join. The potentials relaxed 699 partings, and r²SCAN their best 6. Those came from two independent searches, whose works differed by 0.03 J/m² (1.1%). They tried other places for the foreign atoms only in cuts that ran among them or within about a plane of the nearest, though then from any depth, and only relaxed the other cuts. Each half keeps the stack's plane lattice, and was shaken and relaxed by r²SCAN, with no other search for reconstructions. The energies are single points with 22 k-points and 0.15 eV of smearing, extrapolated to none, each with a search for lower electronic states, which tries other magnetic orders in r²SCAN only. PBEsol and RPBE use r²SCAN's structures, scaled evenly to their own mean volume of the two leads."}, "checks_and_errors": {"resistance": "This method missed its lab check. On sharp joins of 27 pairs of elemental metals, the main method differed from the resistances measured in cold, mostly sputtered multilayers by a factor of 1.8 on average, with 16 too high, and several off by over threefold. A magnet counted by a quarter of the sum of its two spins' resistances. Without the 4 pairs that mix most in those samples the mean factor was 1.6. Where two pairs' measurements differ by over 75%, it ordered them rightly 83% of the time. Through a layer of h-BN it was many orders of magnitude under the one measurement, whose transferred sheet may not have been in clean contact. We found no usable measurement for a conducting liner, a residue or a compound's join. As a second code, SIESTA with TBtrans repeated 88 of our smaller junctions in PBEsol, on the same structures and by the same formula. Of those, 53 had a liner or residue, and 81 were drawn at random. It gave no result on 2 more. It hadn't finished 2 more. Our DFT code's whole resistance differed from SIESTA's by a median 1.9%, and by at most 17%.", "adhesion": "Works of adhesion missed our lab check, on 12 similar pairs, nearly all with Cu. Clean cells at 0 K differed from the measurements, most of which were made hot, by 99% of their size on average (10 too high).", "our_tests_of_these_stacks": "In 12 stacks, longer leads with refined k-points moved the resistance by under 4%, but by 9% through graphene. In eight, denser k-points moved the work by under 1%. The structure is far less sure. Nearly tied forms have differed twofold in resistance. In ten such joins a repeat of 1.6 to 2 times the area, with nearly the same amount, changed the resistance by a median 11% and by up to 33%. It changed the work by a median 11% and by up to 43%, except that the weakest join's doubled. Those changes include any misses of the searches. In 12 drawn at random, a search of twice the effort from another seed ended over 0.01 J/m² lower twice and higher twice, by up to 0.09 J/m² (about 4% of a typical work). ", "limits": "A join with foreign atoms is in the lowest form that was found with the conductors' faces free to rearrange, and not as a process would leave it. Leads of one conductor are aligned or twinned, so their clean join has no ordinary grain boundary and little or no resistance, whereas two conductors' has its own. The repeat is too small for wide islands. Semilocal functionals can make an oxide or a halide conduct too well."}, "layers_in_r²SCAN": {"lower Al3Sc": {"crystal": "L12", "surface_cells": 3, "principal_strains_in_the_plane_percent": [0.0, 0.0], "strain_along_the_normal_percent": 0.0}, "N": {"atoms": {"N": 10}, "atoms_per_nm2": 11.5, "range_of_their_heights_A": 2.65}, "upper Al3Sc": {"crystal": "L12", "surface_cells": 3, "principal_strains_in_the_plane_percent": [0.0, 0.0], "strain_along_the_normal_percent": 0.0, "least_angle_between_its_closest_rows_and_those_of_the_crystal_below_deg": 0, "orientation": "the lower lead's"}, "the_conductor's_atoms_at_the_join_beyond_two_perfect_faces": 0}, "resistance": {"by_method": {"r²SCAN": {"specific_resistance_fOhm_m2": 3.1, "conductance_per_fOhm_m2": 0.202, "perfect_crystal's_ballistic_conductance_per_fOhm_m2": 0.54, "percent_of_channels_reflected": 62.6, "change_in_the_resistance_on_every_other_k_point_percent": 2.4}, "PBEsol": {"specific_resistance_fOhm_m2": 2.97, "conductance_per_fOhm_m2": 0.2078, "perfect_crystal's_ballistic_conductance_per_fOhm_m2": 0.541, "percent_of_channels_reflected": 61.6, "change_in_the_resistance_on_every_other_k_point_percent": 1.5}, "LAK": {"specific_resistance_fOhm_m2": 3.17, "conductance_per_fOhm_m2": 0.199, "perfect_crystal's_ballistic_conductance_per_fOhm_m2": 0.54, "percent_of_channels_reflected": 63.1, "change_in_the_resistance_on_every_other_k_point_percent": 2.0}}, "range_across_methods_as_percent_of_their_mean": 6.7, "what_it_adds_to_a_via_of_10_by_10_nm_in_r²SCAN_ohm": 31.0}, "adhesion": {"the weakest cut": {"work_of_separation_J_m2": {"r²SCAN": 2.34, "PBEsol": 2.57, "RPBE": 1.89}, "N_atoms_on_each_half": {"lower": 10, "upper": 0}, "outer_layers_of_each_relaxed_half_ending_at_its_face": {"lower": "9 Al + 3 Sc / 8 N (over 0.6 Å) / 8 Al + 3 Sc + 2 N (over 1.3 Å)", "upper": "9 Al + 3 Sc / 9 Al + 3 Sc / 1 Al"}, "work_functions_of_the_parted_faces_in_r²SCAN_eV": {"lower half": 4.59, "upper half": 4.29}}}, "other_low_forms": [{"r²SCAN_energy_over_the_given_form_J_m2": 0.026, "r²SCAN_specific_resistance_fOhm_m2": 2.23}, {"r²SCAN_energy_over_the_given_form_J_m2": 0.102, "r²SCAN_specific_resistance_fOhm_m2": 2.49}], "with_copper_for_comparison": {"Cu(111) | about 12 N atoms per nm² | Cu(111)": {"specific_resistance_fOhm_m2": {"r²SCAN": 3.41, "PBEsol": 3.18, "LAK": 3.6}, "work_of_separation_J_m2": {"r²SCAN": 1.8, "PBEsol": 1.77, "RPBE": 1.11}, "notes": ["On parting, 14 Cu of the leads moved by over 1 Å (up to 3.0), and the work includes whatever that rebuilding gains."]}}, "bonds_and_charges_in_r²SCAN": {"N": {"its_atoms": {"N": {"atoms": 10}}, "their_neighbours": {"N-N": {"shortest_A": 2.86}, "N-Al": {"shortest_A": 1.87, "within_2.3_A": {"for_each_atom": 3.4, "mean_A": 1.94}}, "N-Sc": {"shortest_A": 2.2, "within_2.59_A": {"for_each_atom": 2.0, "mean_A": 2.33}}}, "the_leads'_atoms_within_its_range_of_heights": {"Sc": {"atoms": 3}, "Al": {"atoms": 9}}, "the_leads'_atoms_that_it_touches_beyond_that_range": {"Al": {"atoms": 11}, "Sc": {"atoms": 4}}}, "the leads' deeper relaxed planes": {"lower Al3Sc": {"Al": {"atoms": 18}, "Sc": {"atoms": 6}}, "upper Al3Sc": {"Sc": {"atoms": 5}, "Al": {"atoms": 16}}}}, "notes": ["From the bottom up, the repeat's layers of atoms around the N are 9 Al + 3 Sc / 9 Al + 3 Sc / 9 N / 9 Al + 3 Sc / 1 N / 9 Al + 3 Sc / 9 Al + 3 Sc, with 2.4, 1.3, 1.3, 1.1, 1.3 and 2.4 Å between their mean heights. The plane there that the fewest bonds between the leads' atoms cross has 62% as many as in the lower crystal, counting a bond as fading from 2.98 to 3.32 Å.", "On parting, 1 Al of the leads moved by over 1 Å (up to 1.8), and the work includes whatever that rebuilding gains."], "structure": {"about": "The relaxed slab. Its first 24 atoms and its next 24 are perfect crystal, which the lower and the upper lead continue.", "cell_A": [[10.0101, 0.0, 0.0], [-5.005, 8.669, 0.0], [0.0, 0.0, 35.0]], "atoms_A": [["Al", -1.668, 5.779, 8.859], ["Al", 3.337, 2.89, 8.859], ["Al", 8.342, 0.0, 8.859], ["Al", 0.834, 1.445, 8.859], ["Al", 0.834, 7.224, 8.859], ["Al", 5.839, 4.334, 8.859], ["Al", 0.834, 4.334, 8.859], ["Al", 5.839, 1.445, 8.859], ["Al", -4.171, 7.224, 8.859], ["Sc", -1.668, 2.89, 8.859], ["Sc", 3.337, 0.0, 8.859], ["Sc", 3.337, 5.779, 8.859], ["Al", 1.668, 0.0, 6.5], ["Al", 1.668, 5.779, 6.5], ["Al", 6.673, 2.89, 6.5], ["Al", -0.834, 4.334, 6.5], ["Al", 4.171, 1.445, 6.5], ["Al", 4.171, 7.224, 6.5], ["Al", -0.834, 7.224, 6.5], ["Al", 4.171, 4.334, 6.5], ["Al", -0.834, 1.445, 6.5], ["Sc", -3.337, 5.779, 6.5], ["Sc", 1.668, 2.89, 6.5], ["Sc", 6.673, 0.0, 6.5], ["Sc", 4.436, 1.765, 25.699], ["Sc", 4.436, 7.544, 25.699], ["Sc", -0.569, 4.654, 25.699], ["Al", 6.938, 3.21, 25.699], ["Al", 1.933, 0.32, 25.699], ["Al", 1.933, 6.099, 25.699], ["Al", 6.938, 0.32, 25.699], ["Al", -3.072, 6.099, 25.699], ["Al", 1.933, 3.21, 25.699], ["Al", 4.436, 4.654, 25.699], ["Al", -0.569, 1.765, 25.699], ["Al", -0.569, 7.544, 25.699], ["Sc", 1.099, 7.544, 28.059], ["Sc", 6.104, 4.654, 28.059], ["Sc", 1.099, 1.765, 28.059], ["Al", 8.607, 0.32, 28.059], ["Al", -1.403, 6.099, 28.059], ["Al", 3.602, 3.21, 28.059], ["Al", 3.602, 6.099, 28.059], ["Al", -1.403, 3.21, 28.059], ["Al", 3.602, 0.32, 28.059], ["Al", 6.104, 1.765, 28.059], ["Al", -3.906, 7.544, 28.059], ["Al", 1.099, 4.654, 28.059], ["Al", -1.624, 5.636, 15.867], ["Al", 3.376, 2.734, 15.904], ["Al", 3.412, 8.536, 15.898], ["Al", 0.934, 1.527, 16.039], ["Al", 0.942, 7.306, 16.011], ["Al", 5.926, 4.409, 16.015], ["Al", 0.818, 4.249, 15.87], ["Al", 5.8, 1.351, 15.885], ["Al", 5.819, 7.13, 15.884], ["Sc", 8.31, 2.748, 16.156], ["Sc", -1.691, 8.515, 16.16], ["Sc", 3.328, 5.636, 16.152], ["Al", 1.608, 0.007, 13.717], ["Al", 1.615, 5.788, 13.704], ["Al", 6.61, 2.897, 13.711], ["Al", -0.855, 4.301, 13.601], ["Al", 4.149, 1.409, 13.608], ["Al", 4.153, 7.194, 13.609], ["Al", -0.852, 7.264, 13.554], ["Al", 4.154, 4.369, 13.565], ["Al", -0.851, 1.483, 13.568], ["Sc", -3.331, 5.783, 13.573], ["Sc", 1.678, 2.888, 13.585], ["Sc", 6.68, 0.005, 13.581], ["Al", 0.008, 2.887, 11.215], ["Al", 5.013, -0.001, 11.213], ["Al", 5.011, 5.778, 11.213], ["Al", -2.493, 7.237, 11.226], ["Al", 2.513, 4.345, 11.229], ["Al", 7.517, 1.456, 11.229], ["Al", 2.516, 1.432, 11.232], ["Al", 2.516, 7.214, 11.231], ["Al", -2.489, 4.322, 11.229], ["Sc", 0.007, -0.001, 11.271], ["Sc", 0.008, 5.777, 11.265], ["Sc", 5.012, 2.888, 11.268], ["Sc", 4.525, 1.908, 18.409], ["Sc", 4.551, 7.702, 18.411], ["Sc", -0.495, 4.806, 18.349], ["Al", 7.055, 3.285, 18.659], ["Al", 2.091, 0.363, 18.687], ["Al", 2.069, 6.214, 18.652], ["Al", 6.886, 0.255, 18.544], ["Al", -3.114, 6.034, 18.532], ["Al", 2.022, 3.268, 18.555], ["Al", 4.492, 4.776, 18.687], ["Al", -0.621, 1.871, 18.713], ["Al", -0.53, 7.654, 18.668], ["Sc", 1.091, 7.549, 20.978], ["Sc", 6.12, 4.669, 20.982], ["Sc", 1.099, 1.712, 21.043], ["Al", 8.545, 0.364, 20.852], ["Al", -1.43, 6.154, 20.844], ["Al", 3.622, 3.267, 20.877], ["Al", 3.609, 6.122, 20.929], ["Al", -1.37, 3.262, 20.909], ["Al", 3.631, 0.368, 20.964], ["Al", 6.05, 1.773, 20.991], ["Al", -3.961, 7.526, 21.01], ["Al", 1.066, 4.649, 20.975], ["Sc", 2.77, 4.644, 23.281], ["Sc", 7.793, 1.766, 23.263], ["Sc", -2.233, 7.542, 23.28], ["Al", 5.27, 6.094, 23.352], ["Al", 0.266, 3.218, 23.341], ["Al", 5.274, 0.325, 23.35], ["Al", 5.275, 3.2, 23.328], ["Al", 0.259, 0.293, 23.36], ["Al", 0.254, 6.097, 23.343], ["Al", 2.775, 7.534, 23.323], ["Al", -2.219, 4.661, 23.341], ["Al", 2.792, 1.758, 23.354], ["N", 2.457, 7.531, 17.272], ["N", 1.616, 4.779, 17.523], ["N", -2.575, 4.629, 17.26], ["N", 0.428, 3.265, 19.633], ["N", 2.376, 1.779, 17.368], ["N", -0.574, 0.996, 17.028], ["N", -3.382, 7.628, 17.54], ["N", 4.413, 3.849, 17.01], ["N", -0.577, 6.742, 16.98], ["N", 6.583, 1.839, 17.551]]}, "run_times": ["r²SCAN relaxation of a bulk crystal, in our DFT code (4 atoms): 11 s on 16 vCPUs (AMD EPYC).", "r²SCAN relaxation of the bulk crystals on their common plane lattice, in our DFT code (4 atoms): 20 s on 16 vCPUs (AMD EPYC).", "search for the stack's forms with the learned potentials PET-MAD-XS and PET-MAD, 4 runs (130 atoms): 1,497 to 3,026 s each on 16 vCPUs (AMD EPYC).", "r²SCAN relaxation of the stack, in our DFT code, 13 runs (126 to 130 atoms): 273 to 631 s each on 16 vCPUs (AMD EPYC, Intel Xeon).", "r²SCAN single point of a strained bulk crystal, in our DFT code (4 atoms): 20 s on 16 vCPUs (AMD EPYC).", "r²SCAN single point, in our DFT code, 3 runs (130 atoms): 445 to 830 s each on 32 vCPUs (AMD EPYC, Intel Xeon).", "search for the weakest cut with the learned potentials PET-MAD-XS and PET-MAD, 2 runs (130 atoms): 371 to 372 s each on 16 vCPUs (AMD EPYC).", "r²SCAN relaxation of one of the parted halves, in our DFT code, 12 runs (48 to 82 atoms): 60 to 450 s each on 16 vCPUs (AMD EPYC, Intel Xeon).", "r²SCAN single point, in our DFT code, 2 runs (49 to 81 atoms): 491 to 758 s each on 16 vCPUs (Intel Xeon).", "PBEsol relaxation of a bulk crystal, in our DFT code (4 atoms): 15 s on 16 vCPUs (AMD EPYC).", "PBEsol single point, in our DFT code, 2 runs (49 to 81 atoms): 417 to 542 s each on 16 vCPUs (AMD EPYC, Intel Xeon).", "RPBE relaxation of a bulk crystal, in our DFT code (4 atoms): 18 s on 16 vCPUs (AMD EPYC).", "RPBE single point, in our DFT code, 2 runs (49 to 81 atoms): 265 to 579 s each on 16 vCPUs (AMD EPYC, Intel Xeon).", "PBEsol single point, in our DFT code (130 atoms): 353 s on 32 vCPUs (Intel Xeon).", "RPBE single point, in our DFT code (130 atoms): 572 s on 32 vCPUs (Intel Xeon).", "r²SCAN transmission in our DFT code, 3 runs (226 atoms): 953 to 2,235 s each on 32 vCPUs (AMD EPYC, AMD EPYC 9755).", "PBEsol transmission in our DFT code (226 atoms): 1,779 s on 32 vCPUs (Intel Xeon).", "LAK transmission in our DFT code (226 atoms): 2,854 s on 32 vCPUs (AMD EPYC)."]}